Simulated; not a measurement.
{"material": "amorphous Sr₀.₆B₀.₄O₀.₇₃N₀.₃₁ on GaSb", "family": "amorphous insulators on silicon, germanium and other cubic channels", "design": {"channel": "GaSb", "host": "Sr", "guest": "B", "share": 0.4, "nitrogen": 0.3}, "what": "one periodic stack of amorphous Sr₀.₆B₀.₄O₀.₇₃N₀.₃₁ and GaSb(001), with two interfaces", "formula": "Ga48Sr51B34N30O69Sb40", "method": "A stack is periodic, with two abrupt interfaces on GaSb(001), and has no native oxide, interlayer, hydrogen or fixed charge. Both of the channel's faces end in Ga. The insulator has just enough extra anions to take the electrons of the faces' cut bonds. The insulator was melted and quenched between the faces by the learned potential PET-MAD, with every mass set to 25 u, under restraints that keep the channel whole, its back bonds free of anions, the anions apart and the film unpolarised. Then r²SCAN relaxed it for up to about eight steps at one k-point, with the channel's inner planes held, and lined up the two sides by the potentials at their atoms. The insulator's edges are medians over 6 cells of the glass alone, which PET-MAD quenched and r²SCAN relaxed. They are from PBE0 with 1/ε∞ of exact exchange, in one snapshot of PET-MAD's zero-point and 300 K vibrations. The channel's edges are HSE06's at r²SCAN's lattice, with the valence edge raised as spin–orbit coupling raises r²SCAN's. The code is our DFT code, but for the channel's lattice and spin–orbit shift and the glass's ε∞, which are VASP's.", "check_against_measurements": {"summary": "This method failed its check, against internal photoemission from one group on 12 channels and photoemission from seven groups on silicon. Between channels, a change in the insulator's conduction edge over the channel's valence edge was 0.68 eV off (root mean square), where 0.5 was allowed and predicting no change gives 0.70. A change of insulator was 0.69 eV off for electrons, against 0.64, and 0.87 for holes, against 0.92. Without silica, both were about twice as far off as predicting no change. Against internal photoemission, the conduction edges of insulators other than silica lay 0.5 eV too low on silicon, on average, and 0.5 eV too high on germanium. Barriers for holes were 0.7 eV too high on average, and Al₂O₃'s and HfO₂'s on silicon 0.9 to 2.3 eV too high. Nine of the alloy channels weren't compared, SiGe among them. The channel's gap, which the barrier for electrons subtracts, is unchecked, as are the density, the permittivity and the bonds.", "properties": {}}, "caveats": ["The potential feels no long-range field, and it sets where the ions near the interface end up, and so the interface's dipole. Melting eight pairs again in r²SCAN moved their mean barriers by up to 0.7 eV, and the standard errors leave that out.", "A stack has a gap if r²SCAN gives it over 0.3 eV at its one k-point. The others are averaged in, and the mean is unsound if they are the majority.", "By our own rule, a cell is partly crystallised if its cations' strongest Bragg peak is over half a perfect crystal's. Glassy ones have 0.15 to 0.4 of it, and some lie between.", "The hybrid's gaps of these glasses can miss those of real films by about 2 eV either way. Silica's is 9.9 eV against a measured 8.9 (Afanas'ev and Stesmans, 2000)."], "this_stack": {"electron_barrier_ev": 1.603, "hole_barrier_ev": 2.775, "r2scan_gap_at_one_k_point_ev": 1.169}, "mean_of_all_stacks": {"electron_barrier_ev": 1.733, "hole_barrier_ev": 2.643, "percent_with_a_gap": 80.0}, "partly_crystallised": false, "strongest_bragg_peak_of_the_cations": 0.137, "mean_atom_of_the_channel_faces": {"bonds_to_insulator_anions": 2.0, "bonds_to_insulator_cations": 0.0, "bonds_along_the_face": 0.0, "share_with_under_four_bonds": 0.0}, "largest_force_left_ev_angstrom": 0.413, "quench_ps": 13.8, "structure_from_learned_potential": {"lattice_angstrom": [[12.272, 0.0, 0.0], [0.0, 12.272, 0.0], [0.0, 0.0, 39.255]], "sites_fractional": [["Ga", 0.9825, 0.9665, 0.3929], ["Ga", 0.2886, 0.2807, 0.3979], ["Ga", 0.9871, 0.5044, 0.3836], ["Ga", 0.2769, 0.7838, 0.3996], ["Ga", 0.4627, 0.9751, 0.4], ["Ga", 0.8031, 0.2682, 0.3953], ["Ga", 0.5033, 0.471, 0.3894], ["Ga", 0.7577, 0.7895, 0.393], ["Sb", 0.1366, 0.3785, 0.3541], ["Sb", 0.3753, 0.1271, 0.357], ["Sb", 0.1292, 0.8656, 0.3549], ["Sb", 0.379, 0.6252, 0.3548], ["Sb", 0.6415, 0.3582, 0.3543], ["Sb", 0.8858, 0.1202, 0.3526], ["Sb", 0.6147, 0.8892, 0.3545], ["Sb", 0.8603, 0.6382, 0.3507], ["Ga", 0.0066, 0.2521, 0.3139], ["Ga", 0.2485, 0.0018, 0.3154], ["Ga", 0.0001, 0.7486, 0.3132], ["Ga", 0.2546, 0.5062, 0.3136], ["Ga", 0.5016, 0.2457, 0.3147], ["Ga", 0.7482, 0.0032, 0.3139], ["Ga", 0.502, 0.7509, 0.3146], ["Ga", 0.7471, 0.4992, 0.3134], ["Sb", 0.125, 0.125, 0.2735], ["Sb", 0.375, 0.375, 0.2735], ["Sb", 0.125, 0.625, 0.2735], ["Sb", 0.375, 0.875, 0.2735], ["Sb", 0.625, 0.125, 0.2735], ["Sb", 0.875, 0.375, 0.2735], ["Sb", 0.625, 0.625, 0.2735], ["Sb", 0.875, 0.875, 0.2735], ["Ga", 0.0, 0.0, 0.2345], ["Ga", 0.25, 0.25, 0.2345], ["Ga", 0.0, 0.5, 0.2345], ["Ga", 0.25, 0.75, 0.2345], ["Ga", 0.5, 0.0, 0.2345], ["Ga", 0.75, 0.25, 0.2345], ["Ga", 0.5, 0.5, 0.2345], ["Ga", 0.75, 0.75, 0.2345], ["Sb", 0.125, 0.375, 0.1954], ["Sb", 0.375, 0.125, 0.1954], ["Sb", 0.125, 0.875, 0.1954], ["Sb", 0.375, 0.625, 0.1954], ["Sb", 0.625, 0.375, 0.1954], ["Sb", 0.875, 0.125, 0.1954], ["Sb", 0.625, 0.875, 0.1954], ["Sb", 0.875, 0.625, 0.1954], ["Ga", 0.0, 0.25, 0.1563], ["Ga", 0.25, 0.0, 0.1563], ["Ga", 0.0, 0.75, 0.1563], ["Ga", 0.25, 0.5, 0.1563], ["Ga", 0.5, 0.25, 0.1563], ["Ga", 0.75, 0.0, 0.1563], ["Ga", 0.5, 0.75, 0.1563], ["Ga", 0.75, 0.5, 0.1563], ["Sb", 0.125, 0.125, 0.1172], ["Sb", 0.375, 0.375, 0.1172], ["Sb", 0.125, 0.625, 0.1172], ["Sb", 0.375, 0.875, 0.1172], ["Sb", 0.625, 0.125, 0.1172], ["Sb", 0.875, 0.375, 0.1172], ["Sb", 0.625, 0.625, 0.1172], ["Sb", 0.875, 0.875, 0.1172], ["Ga", 0.0001, 0.0018, 0.078], ["Ga", 0.2486, 0.2507, 0.0774], ["Ga", 0.9966, 0.5043, 0.0769], ["Ga", 0.2499, 0.7523, 0.0767], ["Ga", 0.5043, 0.9932, 0.0757], ["Ga", 0.7558, 0.2447, 0.0784], ["Ga", 0.5035, 0.4989, 0.0795], ["Ga", 0.7467, 0.7545, 0.077], ["Sb", 0.1281, 0.3838, 0.0375], ["Sb", 0.3727, 0.1238, 0.0386], ["Sb", 0.1263, 0.8863, 0.0363], ["Sb", 0.3891, 0.6289, 0.0401], ["Sb", 0.6365, 0.3795, 0.0422], ["Sb", 0.8751, 0.1194, 0.0377], ["Sb", 0.6249, 0.8661, 0.0333], ["Sb", 0.8825, 0.6443, 0.038], ["Ga", 0.014, 0.2386, 0.0016], ["Ga", 0.2263, 0.0312, 0.9948], ["Ga", 0.9782, 0.8087, 0.9936], ["Ga", 0.2941, 0.4861, 0.0017], ["Ga", 0.4878, 0.2762, 0.0077], ["Ga", 0.7732, 0.9769, 0.9942], ["Ga", 0.5283, 0.6903, 0.9907], ["Ga", 0.7364, 0.5282, 0.0038], ["B", 0.9757, 0.5808, 0.7135], ["Sr", 0.224, 0.1598, 0.77], ["O", 0.5392, 0.0712, 0.648], ["Sr", 0.9356, 0.1235, 0.572], ["N", 0.9062, 0.6889, 0.8834], ["O", 0.1136, 0.1422, 0.5927], ["O", 0.4563, 0.7642, 0.9565], ["O", 0.3223, 0.1123, 0.5089], ["Sr", 0.7634, 0.0878, 0.7748], ["B", 0.5383, 0.6039, 0.7246], ["Sr", 0.2166, 0.0248, 0.5582], ["O", 0.1641, 0.5073, 0.5665], ["O", 0.5565, 0.0374, 0.4344], ["N", 0.9742, 0.6559, 0.6882], ["N", 0.4417, 0.8978, 0.7787], ["Sr", 0.0712, 0.2102, 0.8508], ["O", 0.569, 0.7926, 0.6217], ["N", 0.2549, 0.5489, 0.9586], ["O", 0.8722, 0.8733, 0.4131], ["Sr", 0.2513, 0.7661, 0.9452], ["Sr", 0.0057, 0.6479, 0.8269], ["N", 0.1203, 0.1441, 0.9776], ["B", 0.335, 0.6489, 0.7162], ["B", 0.9071, 0.8592, 0.7615], ["O", 0.0805, 0.6019, 0.4734], ["O", 0.7618, 0.3948, 0.5456], ["O", 0.6526, 0.0566, 0.8202], ["O", 0.233, 0.2262, 0.4385], ["Sr", 0.1286, 0.3383, 0.6208], ["O", 0.0868, 0.8191, 0.6273], ["O", 0.0311, 0.6414, 0.5543], ["B", 0.8011, 0.7159, 0.8803], ["O", 0.1474, 0.8845, 0.5101], ["O", 0.7304, 0.495, 0.5977], ["O", 0.4813, 0.0231, 0.4884], ["B", 0.4031, 0.0365, 0.5145], ["O", 0.1622, 0.5191, 0.8068], ["O", 0.0241, 0.5392, 0.6075], ["O", 0.8959, 0.3064, 0.8486], ["B", 0.0402, 0.9188, 0.5071], ["Sr", 0.8509, 0.0093, 0.4607], ["O", 0.2827, 0.2975, 0.7208], ["B", 0.186, 0.8513, 0.6219], ["Sr", 0.4232, 0.7983, 0.5732], ["O", 0.0327, 0.0386, 0.4313], ["B", 0.8669, 0.4408, 0.4373], ["O", 0.4805, 0.9293, 0.8956], ["B", 0.2136, 0.7757, 0.8671], ["O", 0.8114, 0.5846, 0.5495], ["Sr", 0.3971, 0.4384, 0.6576], ["Sr", 0.5426, 0.8415, 0.4702], ["Sr", 0.3715, 0.1294, 0.6963], ["Sr", 0.5583, 0.3846, 0.7718], ["N", 0.5404, 0.225, 0.9646], ["Sr", 0.6897, 0.2571, 0.8389], ["Sr", 0.2966, 0.0168, 0.8882], ["O", 0.0514, 0.7352, 0.9585], ["B", 0.5314, 0.0935, 0.464], ["B", 0.7404, 0.9529, 0.531], ["N", 0.8801, 0.0151, 0.8784], ["N", 0.9576, 0.2416, 0.5028], ["O", 0.5221, 0.7727, 0.8248], ["O", 0.1826, 0.0862, 0.7129], ["O", 0.7878, 0.3528, 0.93], ["N", 0.3989, 0.4614, 0.9154], ["O", 0.4774, 0.5196, 0.8106], ["Sr", 0.7766, 0.7097, 0.9475], ["O", 0.2865, 0.6296, 0.7471], ["B", 0.2602, 0.5554, 0.5831], ["N", 0.7797, 0.7726, 0.6265], ["O", 0.1388, 0.1585, 0.912], ["Sr", 0.2174, 0.0158, 0.4582], ["O", 0.1663, 0.856, 0.8877], ["Sr", 0.9825, 0.8603, 0.9113], ["O", 0.378, 0.3662, 0.9914], ["N", 0.6909, 0.069, 0.9643], ["O", 0.6417, 0.4376, 0.8714], ["O", 0.245, 0.2426, 0.6625], ["Sr", 0.1014, 0.933, 0.814], ["Sr", 0.1534, 0.6081, 0.6535], ["O", 0.2949, 0.6523, 0.571], ["N", 0.9022, 0.3935, 0.4076], ["B", 0.5321, 0.1657, 0.8924], ["O", 0.2867, 0.9786, 0.9551], ["Sr", 0.8236, 0.1591, 0.9222], ["O", 0.2937, 0.5043, 0.6117], ["N", 0.1984, 0.4308, 0.6798], ["O", 0.1536, 0.9547, 0.7565], ["B", 0.5325, 0.1765, 0.6447], ["N", 0.377, 0.5055, 0.5002], ["B", 0.1426, 0.9877, 0.723], ["B", 0.488, 0.8364, 0.8011], ["N", 0.3665, 0.8811, 0.4239], ["Sr", 0.9007, 0.3791, 0.7895], ["Sr", 0.1276, 0.7621, 0.7354], ["Sr", 0.4128, 0.8309, 0.668], ["O", 0.8271, 0.5509, 0.8126], ["O", 0.0371, 0.6122, 0.4149], ["O", 0.9544, 0.8491, 0.5001], ["B", 0.2353, 0.3242, 0.6883], ["Sr", 0.9356, 0.8556, 0.6703], ["Sr", 0.7336, 0.3043, 0.4846], ["Sr", 0.8176, 0.6406, 0.7596], ["N", 0.8364, 0.4823, 0.4663], ["O", 0.1745, 0.7604, 0.8341], ["O", 0.4552, 0.6992, 0.513], ["O", 0.9651, 0.2295, 0.6447], ["B", 0.125, 0.1491, 0.9439], ["O", 0.8984, 0.0436, 0.6464], ["N", 0.6949, 0.7369, 0.8847], ["Sr", 0.1089, 0.0855, 0.6538], ["O", 0.6369, 0.151, 0.8933], ["Sr", 0.8927, 0.6934, 0.4571], ["Sr", 0.355, 0.5622, 0.4409], ["N", 0.8685, 0.8849, 0.97], ["N", 0.781, 0.9705, 0.5614], ["Sr", 0.641, 0.5936, 0.8342], ["N", 0.9623, 0.7881, 0.7798], ["B", 0.7644, 0.4944, 0.5637], ["Sr", 0.6744, 0.3154, 0.5997], ["B", 0.8863, 0.1556, 0.639], ["B", 0.329, 0.5096, 0.9358], ["B", 0.069, 0.5671, 0.5768], ["O", 0.4128, 0.9368, 0.7171], ["Sr", 0.4293, 0.3894, 0.8546], ["O", 0.7968, 0.1793, 0.6175], ["N", 0.5538, 0.5607, 0.4251], ["B", 0.9945, 0.1407, 0.506], ["O", 0.0929, 0.9203, 0.6993], ["Sr", 0.3752, 0.293, 0.4797], ["N", 0.6947, 0.7241, 0.4328], ["O", 0.127, 0.3288, 0.7978], ["Sr", 0.0509, 0.5404, 0.9618], ["O", 0.2167, 0.0811, 0.8307], ["O", 0.2994, 0.7165, 0.8793], ["Sr", 0.5969, 0.425, 0.9322], ["Sr", 0.1906, 0.6847, 0.5176], ["Sr", 0.8552, 0.5807, 0.6356], ["N", 0.6359, 0.5953, 0.9742], ["O", 0.8099, 0.202, 0.4373], ["Sr", 0.8764, 0.7675, 0.5593], ["B", 0.1094, 0.6319, 0.4411], ["B", 0.4217, 0.5985, 0.5089], ["O", 0.8549, 0.4772, 0.9714], ["B", 0.8989, 0.0404, 0.8466], ["N", 0.5235, 0.2826, 0.6427], ["Sr", 0.0259, 0.2395, 0.438], ["B", 0.4185, 0.9707, 0.7501], ["O", 0.7371, 0.2833, 0.7774], ["Sr", 0.7131, 0.9986, 0.6209], ["Sr", 0.1738, 0.4551, 0.744], ["N", 0.4279, 0.1852, 0.8881], ["N", 0.2861, 0.8866, 0.6166], ["Sr", 0.3432, 0.2744, 0.9384], ["O", 0.5029, 0.2716, 0.8133], ["O", 0.9315, 0.0644, 0.8159], ["O", 0.9376, 0.2981, 0.9635], ["N", 0.4469, 0.6126, 0.7073], ["Sr", 0.4877, 0.7365, 0.8948], ["Sr", 0.9476, 0.4675, 0.518], ["N", 0.181, 0.3924, 0.8553], ["O", 0.4043, 0.9638, 0.5405], ["O", 0.4034, 0.0806, 0.7575], ["Sr", 0.8441, 0.4632, 0.8782], ["O", 0.3896, 0.3869, 0.4134], ["O", 0.7055, 0.93, 0.5007], ["B", 0.8573, 0.3752, 0.956], ["B", 0.1566, 0.415, 0.8188], ["Sr", 0.4574, 0.0917, 0.8183], ["B", 0.6729, 0.7731, 0.6241], ["Sr", 0.3306, 0.6428, 0.8095], ["B", 0.1237, 0.4386, 0.8798], ["O", 0.2054, 0.6922, 0.4354], ["O", 0.2783, 0.7061, 0.6917], ["N", 0.0229, 0.0372, 0.5123], ["O", 0.6297, 0.59, 0.7391], ["O", 0.0588, 0.4746, 0.9022], ["B", 0.6198, 0.1503, 0.9662], ["O", 0.5508, 0.1988, 0.472], ["Sr", 0.6632, 0.949, 0.8693], ["N", 0.9715, 0.519, 0.7414], ["B", 0.6275, 0.6383, 0.4277], ["Sr", 0.4869, 0.9592, 0.9556], ["O", 0.8472, 0.9194, 0.7422]]}, "structure_after_r2scan": {"lattice_angstrom": [[12.272, 0.0, 0.0], [0.0, 12.272, 0.0], [0.0, 0.0, 39.255]], "sites_fractional": [["Ga", 0.9797, 0.9608, 0.3919], ["Ga", 0.2863, 0.2755, 0.3958], ["Ga", 0.9893, 0.5044, 0.3812], ["Ga", 0.282, 0.7765, 0.3987], ["Ga", 0.4687, 0.9668, 0.3992], ["Ga", 0.8007, 0.2704, 0.393], ["Ga", 0.498, 0.4659, 0.3896], ["Ga", 0.7575, 0.7809, 0.3907], ["Sb", 0.1378, 0.3777, 0.3529], ["Sb", 0.3787, 0.1227, 0.357], ["Sb", 0.1309, 0.8625, 0.3551], ["Sb", 0.3805, 0.6221, 0.3551], ["Sb", 0.6385, 0.3586, 0.3536], ["Sb", 0.8846, 0.1177, 0.352], ["Sb", 0.6156, 0.8853, 0.3534], ["Sb", 0.8619, 0.6364, 0.3488], ["Ga", 0.0059, 0.251, 0.3136], ["Ga", 0.2484, 0.0012, 0.3155], ["Ga", 0.0017, 0.7496, 0.3125], ["Ga", 0.2554, 0.5066, 0.313], ["Ga", 0.5008, 0.244, 0.3142], ["Ga", 0.7475, 0.0031, 0.3132], ["Ga", 0.5013, 0.7491, 0.314], ["Ga", 0.7454, 0.4979, 0.3126], ["Sb", 0.125, 0.125, 0.2735], ["Sb", 0.375, 0.375, 0.2735], ["Sb", 0.125, 0.625, 0.2735], ["Sb", 0.375, 0.875, 0.2735], ["Sb", 0.625, 0.125, 0.2735], ["Sb", 0.875, 0.375, 0.2735], ["Sb", 0.625, 0.625, 0.2735], ["Sb", 0.875, 0.875, 0.2735], ["Ga", 0.0, 0.0, 0.2345], ["Ga", 0.25, 0.25, 0.2345], ["Ga", 0.0, 0.5, 0.2345], ["Ga", 0.25, 0.75, 0.2345], ["Ga", 0.5, 0.0, 0.2345], ["Ga", 0.75, 0.25, 0.2345], ["Ga", 0.5, 0.5, 0.2345], ["Ga", 0.75, 0.75, 0.2345], ["Sb", 0.125, 0.375, 0.1954], ["Sb", 0.375, 0.125, 0.1954], ["Sb", 0.125, 0.875, 0.1954], ["Sb", 0.375, 0.625, 0.1954], ["Sb", 0.625, 0.375, 0.1954], ["Sb", 0.875, 0.125, 0.1954], ["Sb", 0.625, 0.875, 0.1954], ["Sb", 0.875, 0.625, 0.1954], ["Ga", 0.0, 0.25, 0.1563], ["Ga", 0.25, 0.0, 0.1563], ["Ga", 0.0, 0.75, 0.1563], ["Ga", 0.25, 0.5, 0.1563], ["Ga", 0.5, 0.25, 0.1563], ["Ga", 0.75, 0.0, 0.1563], ["Ga", 0.5, 0.75, 0.1563], ["Ga", 0.75, 0.5, 0.1563], ["Sb", 0.125, 0.125, 0.1172], ["Sb", 0.375, 0.375, 0.1172], ["Sb", 0.125, 0.625, 0.1172], ["Sb", 0.375, 0.875, 0.1172], ["Sb", 0.625, 0.125, 0.1172], ["Sb", 0.875, 0.375, 0.1172], ["Sb", 0.625, 0.625, 0.1172], ["Sb", 0.875, 0.875, 0.1172], ["Ga", 0.0004, 0.0008, 0.0781], ["Ga", 0.2471, 0.2499, 0.0774], ["Ga", 0.998, 0.5028, 0.0762], ["Ga", 0.2491, 0.7532, 0.0763], ["Ga", 0.5038, 0.9918, 0.0755], ["Ga", 0.7556, 0.244, 0.0782], ["Ga", 0.5037, 0.4982, 0.0789], ["Ga", 0.7488, 0.7515, 0.0769], ["Sb", 0.1222, 0.3742, 0.036], ["Sb", 0.3699, 0.1211, 0.0382], ["Sb", 0.1209, 0.8814, 0.0356], ["Sb", 0.3782, 0.6192, 0.0382], ["Sb", 0.6362, 0.3773, 0.0412], ["Sb", 0.8724, 0.1138, 0.0372], ["Sb", 0.6201, 0.8576, 0.0339], ["Sb", 0.8812, 0.6387, 0.0366], ["Ga", 0.0116, 0.2272, 0.9994], ["Ga", 0.2247, 0.0235, 0.9946], ["Ga", 0.9687, 0.7987, 0.9931], ["Ga", 0.2796, 0.4736, 0.9995], ["Ga", 0.4848, 0.2744, 0.0073], ["Ga", 0.7676, 0.9701, 0.9957], ["Ga", 0.5258, 0.6737, 0.9915], ["Ga", 0.7424, 0.518, 0.0011], ["B", 0.9525, 0.5563, 0.7079], ["Sr", 0.2125, 0.1286, 0.7651], ["O", 0.5259, 0.0769, 0.644], ["Sr", 0.918, 0.0971, 0.5656], ["N", 0.8827, 0.6622, 0.8908], ["O", 0.0951, 0.1163, 0.5888], ["O", 0.4744, 0.7545, 0.9544], ["O", 0.3289, 0.0918, 0.5059], ["Sr", 0.7613, 0.0613, 0.7737], ["B", 0.5185, 0.577, 0.7217], ["Sr", 0.22, 0.0144, 0.5556], ["O", 0.157, 0.4978, 0.5806], ["O", 0.5682, 0.0218, 0.4346], ["N", 0.9614, 0.638, 0.685], ["N", 0.4283, 0.8689, 0.7708], ["Sr", 0.0628, 0.1816, 0.8471], ["O", 0.553, 0.7746, 0.6193], ["N", 0.2359, 0.531, 0.9556], ["O", 0.8677, 0.8687, 0.4114], ["Sr", 0.2534, 0.7507, 0.9551], ["Sr", 0.9898, 0.6241, 0.8312], ["N", 0.1232, 0.137, 0.9755], ["B", 0.3134, 0.6193, 0.7123], ["B", 0.8972, 0.8284, 0.7632], ["O", 0.0905, 0.5798, 0.4691], ["O", 0.7538, 0.3787, 0.538], ["O", 0.6421, 0.0281, 0.8164], ["O", 0.2307, 0.2163, 0.4358], ["Sr", 0.1029, 0.3037, 0.6149], ["O", 0.0639, 0.8145, 0.6176], ["O", 0.0351, 0.6075, 0.5462], ["B", 0.7796, 0.6877, 0.8823], ["O", 0.141, 0.9124, 0.505], ["O", 0.7278, 0.4765, 0.5905], ["O", 0.4953, 0.0061, 0.4891], ["B", 0.4059, 0.0124, 0.5114], ["O", 0.1246, 0.4879, 0.799], ["O", 0.9855, 0.5506, 0.6026], ["O", 0.8856, 0.2799, 0.8456], ["B", 0.027, 0.9147, 0.5045], ["Sr", 0.8215, 0.0209, 0.4526], ["O", 0.2687, 0.2752, 0.7119], ["B", 0.1671, 0.8358, 0.6143], ["Sr", 0.4138, 0.7661, 0.568], ["O", 0.0237, 0.0374, 0.4296], ["B", 0.8673, 0.4405, 0.4334], ["O", 0.4701, 0.9111, 0.8913], ["B", 0.1889, 0.7682, 0.8674], ["O", 0.806, 0.5676, 0.5416], ["Sr", 0.386, 0.4376, 0.6527], ["Sr", 0.5449, 0.8218, 0.4681], ["Sr", 0.3552, 0.1038, 0.6892], ["Sr", 0.5441, 0.3467, 0.7686], ["N", 0.5347, 0.2168, 0.9642], ["Sr", 0.6766, 0.2264, 0.837], ["Sr", 0.2822, 0.9901, 0.8866], ["O", 0.0541, 0.737, 0.9581], ["B", 0.5385, 0.0777, 0.4639], ["B", 0.7462, 0.9198, 0.5273], ["N", 0.8557, 0.993, 0.8783], ["N", 0.9874, 0.2361, 0.5007], ["O", 0.473, 0.7343, 0.8193], ["O", 0.1674, 0.0577, 0.7077], ["O", 0.778, 0.3394, 0.9302], ["N", 0.3812, 0.4482, 0.9113], ["O", 0.4594, 0.4817, 0.8066], ["Sr", 0.7205, 0.7382, 0.9466], ["O", 0.2624, 0.5927, 0.7422], ["B", 0.2556, 0.5666, 0.5811], ["N", 0.7616, 0.7463, 0.6269], ["O", 0.1197, 0.1273, 0.9094], ["Sr", 0.2144, 0.012, 0.4524], ["O", 0.1235, 0.859, 0.8742], ["Sr", 0.9678, 0.8469, 0.9118], ["O", 0.3812, 0.3676, 0.9889], ["N", 0.6779, 0.0539, 0.9646], ["O", 0.6279, 0.4086, 0.8688], ["O", 0.2224, 0.2119, 0.6553], ["Sr", 0.1013, 0.9004, 0.8115], ["Sr", 0.135, 0.5844, 0.647], ["O", 0.2683, 0.6433, 0.557], ["N", 0.9052, 0.3911, 0.4043], ["B", 0.5139, 0.1411, 0.8919], ["O", 0.2821, 0.9635, 0.9551], ["Sr", 0.8079, 0.1409, 0.9217], ["O", 0.3173, 0.5537, 0.6096], ["N", 0.1863, 0.4052, 0.6697], ["O", 0.1371, 0.927, 0.7516], ["B", 0.5221, 0.182, 0.6405], ["N", 0.4066, 0.4681, 0.4998], ["B", 0.1256, 0.9599, 0.7182], ["B", 0.4543, 0.8016, 0.7947], ["N", 0.3704, 0.875, 0.4233], ["Sr", 0.8872, 0.3563, 0.7872], ["Sr", 0.1055, 0.7335, 0.7309], ["Sr", 0.3905, 0.7943, 0.6627], ["O", 0.8137, 0.5284, 0.8117], ["O", 0.0381, 0.6146, 0.412], ["O", 0.972, 0.8156, 0.5041], ["B", 0.2218, 0.2979, 0.6793], ["Sr", 0.9158, 0.8331, 0.6646], ["Sr", 0.701, 0.3289, 0.4775], ["Sr", 0.8029, 0.6139, 0.7579], ["N", 0.8344, 0.4845, 0.4617], ["O", 0.1744, 0.7174, 0.8359], ["O", 0.4611, 0.6711, 0.51], ["O", 0.9413, 0.2077, 0.6398], ["B", 0.1158, 0.1291, 0.9417], ["O", 0.871, 0.0236, 0.6421], ["N", 0.6732, 0.7135, 0.8801], ["Sr", 0.0841, 0.0595, 0.6494], ["O", 0.6186, 0.1238, 0.8912], ["Sr", 0.8859, 0.6924, 0.4563], ["Sr", 0.3517, 0.5488, 0.4442], ["N", 0.8597, 0.878, 0.9698], ["N", 0.7753, 0.9328, 0.5593], ["Sr", 0.6191, 0.5639, 0.832], ["N", 0.9534, 0.7544, 0.78], ["B", 0.7607, 0.4781, 0.5562], ["Sr", 0.6576, 0.3014, 0.5895], ["B", 0.8618, 0.1346, 0.6329], ["B", 0.3097, 0.494, 0.932], ["B", 0.0559, 0.555, 0.5756], ["O", 0.4015, 0.9118, 0.7093], ["Sr", 0.414, 0.353, 0.8528], ["O", 0.7761, 0.1588, 0.61], ["N", 0.552, 0.5482, 0.4268], ["B", 0.991, 0.1286, 0.5015], ["O", 0.0724, 0.8942, 0.6947], ["Sr", 0.3727, 0.2743, 0.4774], ["N", 0.6933, 0.7131, 0.4299], ["O", 0.109, 0.2951, 0.7904], ["Sr", 0.0277, 0.5497, 0.9473], ["O", 0.2153, 0.0555, 0.8251], ["O", 0.2668, 0.7392, 0.8906], ["Sr", 0.5831, 0.4141, 0.9317], ["Sr", 0.1593, 0.709, 0.5097], ["Sr", 0.8277, 0.551, 0.6367], ["N", 0.6346, 0.5812, 0.9734], ["O", 0.7988, 0.2137, 0.4364], ["Sr", 0.8824, 0.7354, 0.562], ["B", 0.112, 0.6244, 0.438], ["B", 0.438, 0.5667, 0.5081], ["O", 0.8602, 0.4508, 0.9733], ["B", 0.8886, 0.011, 0.8471], ["N", 0.5159, 0.288, 0.637], ["Sr", 0.0254, 0.2366, 0.4351], ["B", 0.4064, 0.9436, 0.7427], ["O", 0.7251, 0.2565, 0.7764], ["Sr", 0.6896, 0.9782, 0.615], ["Sr", 0.1454, 0.4229, 0.735], ["N", 0.4094, 0.1629, 0.8903], ["N", 0.2708, 0.8617, 0.611], ["Sr", 0.3325, 0.2578, 0.9407], ["O", 0.491, 0.2357, 0.811], ["O", 0.9301, 0.0294, 0.8171], ["O", 0.93, 0.271, 0.9602], ["N", 0.4276, 0.59, 0.7039], ["Sr", 0.4618, 0.7205, 0.8914], ["Sr", 0.9501, 0.4499, 0.5115], ["N", 0.1768, 0.3646, 0.846], ["O", 0.3976, 0.933, 0.5355], ["O", 0.3918, 0.0533, 0.7508], ["Sr", 0.8262, 0.4358, 0.8759], ["O", 0.3856, 0.3809, 0.4126], ["O", 0.7183, 0.9028, 0.4958], ["B", 0.8532, 0.3541, 0.9555], ["B", 0.1364, 0.3837, 0.8105], ["Sr", 0.4442, 0.0553, 0.8131], ["B", 0.6557, 0.7511, 0.623], ["Sr", 0.3063, 0.5967, 0.8034], ["B", 0.12, 0.4223, 0.8685], ["O", 0.2074, 0.6888, 0.4348], ["O", 0.256, 0.6768, 0.6881], ["N", 0.9714, 0.0202, 0.506], ["O", 0.6097, 0.5588, 0.736], ["O", 0.0535, 0.4742, 0.8872], ["B", 0.6112, 0.1394, 0.9667], ["O", 0.5506, 0.1846, 0.4708], ["Sr", 0.6531, 0.9274, 0.8663], ["N", 0.9418, 0.4865, 0.7337], ["B", 0.6268, 0.6261, 0.4266], ["Sr", 0.4804, 0.9539, 0.9512], ["O", 0.8368, 0.8906, 0.7447]]}, "definitions": "The barrier for holes is the channel's valence edge less the insulator's, and that for electrons is the insulator's conduction edge less the channel's. By our own rule, the glass's valence edge passes over one filled level for every 20 anions, which in oxides usually puts it 0.2 to 0.7 eV under the highest, and with nitrogen can put it further. Its conduction edge passes over up to as many empty levels that are spread over fewer than ten atoms.", "run_times": ["r²SCAN and HSE06 on the channel's crystal in our DFT code (8 atoms): 64 s on 16 vCPUs (AMD EPYC).", "melt, quench and vibrations of the glass with PET-MAD, 6 runs (117 atoms): 957 to 3,078 s each on 4 vCPUs (AMD EPYC, Intel Xeon).", "r²SCAN relaxation of the glass in our DFT code, 6 runs (117 atoms): 251 to 1,300 s each on 16 vCPUs (AMD EPYC, Intel Xeon).", "levels of the glass in our DFT code, once with HSE06 and twice with dielectric-dependent PBE0, 6 runs (117 atoms): 230 to 487 s each on 16 vCPUs (AMD EPYC, Intel Xeon).", "melt and quench of the insulator on the channel with PET-MAD, 10 runs (272 atoms): 615 to 1,948 s each on 16 vCPUs (AMD EPYC, Intel Xeon).", "r²SCAN relaxation of the stack in our DFT code, 10 runs (272 atoms): 519 to 1,166 s each on 16 vCPUs (AMD EPYC, Intel Xeon)."]}